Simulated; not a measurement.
{"fragment": "Al(CH3)2I", "formula": "AlC2H6I", "face": "γ-TiAl(110)", "about": "Part of a network of reactions for the thermal atomic layer deposition of TiAl on itself. The slab was cut from the crystal at rev-vdW-DF2's lattice (a = 2.808, c = 4.064 Å), and is 8.4 Å thick, with its lowest 57% of atoms held and Al outermost. Its indices are those of the usual four-atom cell, whose a is √2 times that one. In rev-vdW-DF2 it had the lowest surface energy, by only 1 to 3%, of 8 endings of 5 low-index faces that aren't polar, each in its smallest cell, at chemical potentials midway between those of the film's equilibria with its two neighbouring solids. In rev-vdW-DF2's tests of this slab with Cl, CO and an adatom, a finer k-mesh than the energies' moved an energy of adsorption by up to 0.02 eV (1.3%), a wider cell (where the site was the same) by 0.02 eV (1.4%), and more held layers by 0.09 eV (6.0%), where the percentages are of those energies' mean size. The film is taken to be this form of the crystal, though it may grow in another, or be amorphous. The clean slab has no moment in rev-vdW-DF2, but r²SCAN+rVV10 has a magnetic state that is 5 meV an atom lower, which isn't used.", "method": "Plane-wave PAW DFT. rev-vdW-DF2 made the structures and vibrations, from starts that learned potentials proposed, and r²SCAN+rVV10, optB88-vdW and RPBE are single points on those structures. optB88-vdW is close kin to rev-vdW-DF2, so their agreement shows little, and RPBE has no dispersion, so it binds large fragments too weakly. A star marks what is adsorbed. Each fragment is alone in its cell on a clean face, where a film that grows is crowded and rough. Energies are electronic, with no zero-point energy unless they say so. The slab is Al48Ti36, with its lowest 48 atoms held, in a cell of 1.37 nm² by 25 Å, with a dipole correction. Its k-mesh is 2×2 shifted for structures and 3×3 for energies, which are extrapolated from a Gaussian smearing of 0.2 eV. Each energy had a search for lower electronic states. rev-vdW-DF2's also tested for a magnet, and the other methods have spin only where it found one. Free molecules and solids were relaxed in rev-vdW-DF2 too, in cells and meshes of their own, and each method has one cutoff for them and the slab. Atoms count as bonded within 1.22 times the sum of their covalent radii plus 0.1 Å, and hollows of different stacking aren't told apart. Wavenumbers are with the slab held still, so by the reduced mass the stretch of a bond to one of its atoms is too low, by up to about half where that atom is much the lighter.", "search": "The learned potential PET-MAD relaxed 112 starts, which were made by docking it at random sites. It then tried 64 changes to the lowest. Another learned potential relaxed 144 more starts. DFT relaxed 5 of the proposed structures.", "known_errors": ["Against 9 binding energies of H, O and small molecules on Ru, Rh and Ir, derived from measurements, the mean absolute error was 0.33 eV (29% of the mean size) in rev-vdW-DF2, 0.49 (43%) in r²SCAN+rVV10, 0.33 (29%) in optB88-vdW and 0.29 (25%) in RPBE. In rev-vdW-DF2, all of them were too strong. RPBE's error is mostly that of NH₃ and two alkanes, which it binds too weakly or not at all. In rev-vdW-DF2, 7 differences between them of over 0.2 eV (0.61 on average) were 25% off, and 100% had the right sign. So rev-vdW-DF2 missed our pass mark (0.2 eV and 25%, with differences under 50% off and 85% right in sign). Trends between faces are barely tested. No measured case had a halogen, a precursor or a large ligand, or was on Mo or a compound.", "In all 26 whole reactions that were checked against tabulated enthalpies (of metal halides, carbonyls and RuO₄), all four methods put the way from the gaseous precursor to the film too far uphill, by a mean 1.6 to 1.9 eV a molecule (47% to 57% of the mean size). Their spread doesn't show this error, and how it's shared among the steps is unknown.", "A random 75 early fragments were searched again, about three times as hard and from another seed. In rev-vdW-DF2 that found a state over 0.1 eV lower (3% of a mean formation energy) in 6 of them, by at most 0.8 eV. The larger ones among them had had about 50 to 65 starts on PET-MAD, where later ones have 112."], "first_starts_that_became_something_else_on_PET-MAD": {"Al(CH3)2* + I*": 56}, "outcome": "No minimum was found in which it stays whole. In rev-vdW-DF2 the lowest of its starts relaxed to Al(CH3)* + CH3* + I*.", "run_times": ["a search for a fragment's poses with the learned potential PET-MAD (94 atoms): 792 s on 16 vCPUs (AMD EPYC).", "relaxations with a learned potential, and not DFT (94 atoms): 9 s on one shared H100.", "rev-vdW-DF2 relaxation of a slab, 6 runs (84 to 94 atoms): 24 to 1,037 s each on 16 vCPUs (AMD EPYC, Intel Xeon).", "rev-vdW-DF2 single point on a slab, with a search for lower electronic states, 2 runs (84 atoms): 22 to 260 s each on 16 vCPUs (AMD EPYC).", "r²SCAN+rVV10 single point on a slab, with a search for lower electronic states (84 atoms): 85 s on 16 vCPUs (AMD EPYC).", "optB88-vdW single point on a slab, with a search for lower electronic states (84 atoms): 35 s on 16 vCPUs (AMD EPYC).", "RPBE single point on a slab, with a search for lower electronic states (84 atoms): 26 s on 16 vCPUs (AMD EPYC)."]}